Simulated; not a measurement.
{"formula": "Cm(CO3)2", "space_group": "Cc", "property": "relaxed structure and formation energy", "method": {"name": "r²SCAN", "program": "dft", "known_error": "On compounds of Pa to Cm in our tests, with or without rVV10, it missed over 50 measured formation enthalpies by 0.07 to 0.08 eV per atom and 147 volumes by 2.2% on average."}, "notes": ["DFT took every step of the relaxation. No distortion of lower symmetry was looked for, except any that an order of spins or orbitals brings, so the crystal may be unstable against one.", "The values with spin–orbit coupling rest on a further run, with no atom moved and the spins started along c. All the others leave it out. With Pa to Cm we haven't tested the coupling's effect on the formation energy against measurement, and it can differ much between functionals and between programs.", "The hull is built from a list of measured and predicted phases of these elements, in the same method. Most of those were relaxed by a learned potential and then loosely by DFT, which in a few left the potential's cell as it was.", "In our tests the cohesive energies of Th to Cm missed by up to 1 eV per atom.", "The density takes Cm's mass number as 247.", "A label such as C1 counts that element's sites, in the structure's order.", "Nearly all the compounds of Cm from which the hull is built are copies of like elements' compounds, so a missing competing phase is likelier than usual.", "A partly filled 5f shell has several states in r²SCAN, and a calculation can end in one that is up to 0.1 eV per atom above the lowest, with another gap and another ranking of the magnetic orders. An order of the 5f electrons can distort a crystal far more here than it really does: in our tests it strained a cubic one by 3.5%.", "The moments on curium are the spins alone, without the orbital moment, which opposes the spin and is usually as large or larger. The real moments on curium, and their order, may be quite different, or they may vanish.", "Curium has no stable isotope, so this crystal is radioactive.", "r²SCAN can choose the wrong magnetic order, or give one to a crystal that really has none."], "values": {"formation_energy_eV_per_atom": -1.954, "energy_above_hull_meV_per_atom": 2, "cohesive_energy_eV_per_atom": 5.96, "band_gap_eV": 0.08, "gap_is_direct": false, "least_direct_gap_eV": 0.1, "density_g_per_cm3": 5.77, "volume_Å3_per_atom": 11.74, "magnetic_order": "ferromagnetic", "kind_of_order_is_decided_in_this_method": true, "net_moment_μB_per_formula_unit": 6.0, "formation_energy_with_spin_orbit_eV_per_atom": -1.951, "band_gap_with_spin_orbit_eV": 0.0, "dimensions_of_bonding": 3, "is_polar": true, "nearest_neighbours_Å": {"C–O": 1.25, "Cm–O": 2.38}, "neighbours": {"Cm": "9 O at 2.38 to 2.58 Å", "C1 and C2": "3 O at 1.25 to 1.30 Å", "O1, O4 and O5": "1 C at 1.27 to 1.30 Å and 2 Cm at 2.41 to 2.58 Å", "O2, O3 and O6": "1 C at 1.25 to 1.27 Å and 1 Cm at 2.38 to 2.45 Å"}, "lowest_mixture_of_other_formulas": [{"formula": "CO2", "space_group": "Pa-3", "share_of_atoms": 0.5, "formation_energy_eV_per_atom": -1.365, "structure_is_from": "the Materials Project"}, {"formula": "Cm2O2(CO3)", "space_group": "Cmcm", "share_of_atoms": 0.444, "formation_energy_eV_per_atom": -2.863, "structure_is_by_analogy": true}, {"formula": "O2", "space_group": "C2/m", "share_of_atoms": 0.056, "formation_energy_eV_per_atom": -0.028, "structure_is_from": "the Materials Project"}], "energy_above_that_mixture_meV_per_atom": 2}, "structure": {"cell": {"a": 6.679, "b": 11.489, "c": 6.284, "beta": 118.8}, "sites": [["Cm", "4a", 0, 0.1396, 0], ["C", "4a", 0.0851, 0.4238, 0.9101], ["C", "4a", 0.1301, 0.1485, 0.5253], ["O", "4a", 0.0317, 0.0588, 0.3886], ["O", "4a", 0.1602, 0.1586, 0.7364], ["O", "4a", 0.1676, 0.4745, 0.4397], ["O", "4a", 0.1844, 0.3428, 0.0629], ["O", "4a", 0.1925, 0.2275, 0.4232], ["O", "4a", 0.3965, 0.0944, 0.2202]], "relaxed_in": "r²SCAN", "before_relaxation": {"source": "a guess, made by putting other elements into another crystal's structure, with its cell estimated from like compounds, by learned potentials and a fit to DFT's volumes", "space_group": "I-42d", "cell": {"a": 7.967, "c": 6.61}, "sites": [["Cm", "4a", 0, 0, 0], ["C", "8d", 0.3182, 0.25, 0.125], ["O", "8d", 0.1551, 0.25, 0.125], ["O", "16e", 0.1036, 0.1393, 0.7269]]}}, "notes_on_the_results": {"notes": ["The crystal's relaxation began in space group I-42d with 18 atoms in the primitive cell, and didn't keep that symmetry.", "Through its 9 O, Cm shares edges with 2 Cm and 1 C, and corners with 2 Cm and 7 C. Through its 3 O, C1 shares corners with 4 Cm. Through its 3 O, C2 shares an edge with 1 Cm, and corners with 3 Cm.", "The formation energy is relative to antiferromagnetic distorted double hcp Cm, graphite and O₂ molecules.", "Another structure of this formula, one built by analogy with a form of NdC₂O₆, in space group C2/c, lies 3 meV per atom below the crystal, which counts as a tie, and its volume is about 2% smaller.", "The band gap is indirect, from a point near k = (0.11, 0.02, 0.11) to a point near k = (0, 0.17, 0). At their nearest, the two edges' k-points lie 0.22 Å⁻¹ apart. Both edges of the gap belong to the majority spin. The least direct gap within one spin lies at a point near k = (0.07, 0, 0.11). r²SCAN puts the filled 5f levels of curium too high and the empty ones too low, so the real gap may be much wider than r²SCAN's, as it was by 1.5 to 2 eV in our tests of three dioxides. Here k is in the reciprocal axes of the conventional cell.", "With spin–orbit coupling any gap is at most 0.05 eV."]}, "run_times": {"relaxation_and_ground_state": ["r²SCAN single point, 3 runs (18 atoms, spin-polarised): from 34 s (5×5×5 k-mesh, light settings) to 56 s (128 k-points, light settings) on 4 vCPUs, summing to 2.1 min.", "r²SCAN single point, 18 runs (spin-polarised): from 14 s (18 atoms, 5×5×5 k-mesh, light settings) to 2.8 min (36 atoms, 96 k-points) on 16 vCPUs, summing to 19 min.", "r²SCAN relaxation, 6 runs (spin-polarised): from 3.1 min (18 atoms, 192 k-points, 8 steps) to 86 min (72 atoms, 48 k-points, 16 steps) on 16 vCPUs, summing to 2.0 h.", "r²SCAN single point with band energies, 4 runs (18 atoms, spin-polarised): from 34 s (60 k-points, bands at 19 k-points) to 2.5 min (192 k-points, bands at 189 k-points) on 16 vCPUs (Intel Xeon), summing to 6.8 min.", "r²SCAN+SOC single point with band energies (18 atoms, 60 k-points, bands at 19 k-points): 1.9 min on 16 vCPUs (Intel Xeon).", "Together these used 40 vCPU-hours."]}}